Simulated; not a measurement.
{"formula": "Cu2CdSiTe2Se2", "space_group": "Fmm2", "property": "point defect", "of": {"defect": "Te vacancy"}, "method": {"name": "HSE06 supercell at one k-point, with the atoms held where r²SCAN+rVV10 left them after a search in PBEsol, and corrected for its size", "program": "VASP 6.6.1, with our DFT code for the band gap and the permittivities, and pydefect 0.10.1 for the correction", "known_error": "Seven anion vacancies' levels were 0.5 eV from measured ones on average."}, "notes": ["Charges from +2 to −4 were calculated, in a supercell of 48 atoms whose images lie 11.0 Å apart. There, at one mean-value k-point, away from Γ, VASP relaxed 22 defect structures with PBEsol, and then, with r²SCAN+rVV10, the best at each charge that the defect held. A relaxation stops, often at its first step in the second functional, once it is predicted to gain under 4 meV more in the first or 8 meV in the second, and that gain is counted. One that runs out of steps may have up to 50 meV left. The size correction (after Kumagai and Oba) uses a static permittivity of 11.5 to 12.5 by axis.", "Only the nearest neighbours are listed, so longer bonds may be left out.", "The remaining notes are on the crystal's structure and ground state.", "r²SCAN+rVV10 puts Cu's and Ag's filled d levels too high, so such a compound's gap is typically 0.6 to 1.1 eV too narrow, and can close."], "structure": {"cell": {"a": 8.347, "b": 8.419, "c": 11.27}, "sites": [["Cu", "8b", 0.25, 0.25, 0], ["Cd", "4a", 0, 0, 0.2271], ["Si", "4a", 0, 0, 0.7296], ["Te", "8c", 0, 0.2308, 0.8715], ["Se", "8d", 0.2215, 0, 0.6047]], "relaxed_in": "r²SCAN+rVV10", "starting_structure": "a calculated one from the Open Quantum Materials Database"}, "values": {"host_band_gap_eV": 1.18, "stable_charges": [0], "transition_levels": []}, "ground_state": {"method": "r²SCAN+rVV10", "program": "our DFT code", "energy_above_hull_meV_per_atom": 32, "magnetic_order": "none"}, "notes_on_the_results": {"notes": ["VASP then ran HSE06 on four of the defect's structures and on the perfect cell, with the atoms held. Those are the states that were stable in r²SCAN or might become so, and the hybrid hasn't tested any other charge. The valence-band top is the perfect cell's highest level, moved by r²SCAN's step from its k-point to the true top, and the gap of 1.2 eV is HSE06's by our DFT code. These values leave out spin–orbit coupling, which narrows the ground state's gap by 0.09 eV.", "The defect is neutral at every Fermi level, with no level found in the gap. No positive state was found to be stable in the gap (though the crossing (+2/0) lies only 0.19 eV inside the valence band). No negative state was found to be stable in the gap (though the crossing (0/−2) lies only 0.02 eV inside the conduction band).", "Counting from the valence-band top, the study from r²SCAN+rVV10's energies, in the same gap, has (0/−2) at 1.04 eV.", "At a charge of 0, one Cd atom nearby moves 1.0 Å towards the site, and then has 1 Si at 2.75 Å, 2 Se at 2.83 Å and 1 Te at 3.23 Å."]}, "run_times": {"this_property": ["Our DFT code, r²SCAN single point, 2 runs (8 atoms): 12 s (4×4×4 k-mesh) and 23 s (200 k-points) on 4 vCPUs (AMD EPYC).", "Our DFT code, r²SCAN single point with band energies, 4 runs (8 atoms): from 16 s (5×5×5 k-mesh, bands at 4 k-points) to 46 s (128 k-points, bands at 110 k-points) on 4 vCPUs (AMD EPYC), summing to 99 s.", "Our DFT code, HSE06 single point with band energies (8 atoms, 75 k-points, bands at 1 k-point): 63 s on 16 vCPUs (AMD EPYC).", "Our DFT code, r²SCAN DFPT Γ-point phonons, permittivity and Born charges with their ground state (8 atoms, 200 k-points, further k-points of its own for the field's response): 97 s on 16 vCPUs (AMD EPYC).", "pydefect, finite-size charge corrections, 27 runs: 2 to 3 s each on 4 vCPUs (AMD EPYC), summing to 58 s.", "Its runs, timed or not, include those on the perfect crystal, and the semilocal search for the defect's structures."]}}